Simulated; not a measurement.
{"formula": "Ba5Zn", "space_group": "P4/mmm", "property": "optical response and colour of a metal", "method": {"name": "r²SCAN", "program": "dft", "known_error": "In our tests on 21 metals, its reflectance near 633 nm missed the measured one by 4 percentage points in the median, but by 19 to 28 in copper, TiN and AuAl₂, and in an earlier test by 38 in VN."}, "notes": ["The spectrum is that of independent particles, without local fields or spin–orbit coupling. The free electrons' damping isn't calculated, but taken as 0.1 eV. The transitions between bands are smeared by 0.1 eV, and their lifetimes, which would smooth peaks and dips, are left out.", "The remaining notes are on the crystal's structure and ground state.", "r²SCAN can give a metal moments that are too large, or that the real one lacks, and can choose the wrong order."], "caution": "Some of these results are doubtful; see the notes after them.", "values": {"unscreened_plasma_energy_of_free_electrons_eV": null, "reflectance_percent": null, "colour_CIELAB": null}, "structure": {"cell": {"a": 4.252, "c": 18.316}, "sites": [["Ba", "1a", 0, 0, 0], ["Ba", "2g", 0, 0, 0.3966], ["Ba", "2h", 0.5, 0.5, 0.1949], ["Zn", "1d", 0.5, 0.5, 0.5]], "relaxed_in": "r²SCAN", "starting_structure": "a calculated one from the Alexandria database"}, "ground_state": {"method": "r²SCAN", "program": "dft", "energy_above_hull_meV_per_atom": 6, "magnetic_order": "ferrimagnetic", "kind_of_order_is_decided_in_this_method": false}, "notes_on_the_results": {"notes": ["The DFT code's run for the spectrum lost most of the crystal's weak moments, so these figures aren't those of its magnetic state. They aren't given as values.", "The free electrons' plasma energy is 2.24 eV (2.4 across c and 1.9 along c). The plasmon is given for light polarised across c, where the crystal conducts best. With the transitions between bands, the lowest plasmon lies at 7.00 eV, where that polarisation's ε₁ rises through zero and ε₂, with the free electrons' part, is 0.44. By axis, the lowest plasmons are: 7.00 eV across c and 7.06 eV (a zero at 0.76 eV is too damped) along c.", "The transitions between bands give a mean ε₂ of 50 at 0.5 eV, 22 at 1 eV, 8.0 at 2 eV, 3.9 at 3 eV and 2.2 at 5 eV. For light polarised across c, their ε₂ is already over 1 at 0.3 eV, the lowest energy that is looked at, so no onset is given. A clear window, in which it stays under 1 just above the plasmon, is looked for only where the plasmon lies under 5 eV.", "At 633 nm (1.96 eV) the mean ε is −5.5 + 8.3i, so that −ε₁/ε₂ is 0.66, and a flat surface reflects 57%, as a mean over polarisations. By axis it reflects 58% across c and 55% along c, a contrast of 3 points.", "It reflects 52% at 450 nm, 55% at 550 nm and 58% at 650 nm, with a dip to 53% at 574 nm. In daylight that is a lightness L* of 79, with a* = −1 (red is positive and green negative) and b* = 3 (yellow is positive and blue negative), for a chroma of 3.", "An opaque piece absorbs 42% of sunlight (AM1.5G), and a free film 10 nm thick, with its ε averaged over directions, would pass 47% of daylight.", "A sphere of it in water, far smaller than the wavelength, has a cross-section for absorption, in μm² for each μm³, of 47 from 400 to 700 nm and 8.6 from 700 to 1350 nm, as means over photon energy. Between 0.5 and 5 eV its most prominent peak is at 3.36 eV, where it is 109 and ε is −2.5 + 2.7i for the polarisation that absorbs most. The sphere's plasmon needs ε₁ near −3.5 and a small ε₂.", "From 800 to 2500 nm the transitions between bands give a mean ε₂ of 26. Within that range their ε₂ is 50 at 0.5 eV, 31 at 0.75 eV, 22 at 1 eV, 18 at 1.25 eV and 16 at 1.5 eV.", "From 3.72 eV to 4.44 eV, ε₁ is negative for one polarisation and positive for another, and that is the widest of several such stretches. But to count as hyperbolic it has to be larger in size than ε₂ in both, and no such range is 0.05 eV wide. Within that stretch it comes nearest at 3.96 eV, where ε is −1.3 + 2.5i across c and 0.43 + 2.6i along c.", "The remaining notes are on the crystal's structure and ground state.", "The magnetic order is undecided, since a rougher run with opposed spins, which are slight within the atomic spheres, ended near or below parallel spins and wasn't followed up."]}, "run_times": {"this_property": ["r²SCAN single point with independent-particle optics (6 atoms, 256 k-points, 110 empty bands, k·p interpolation between the k-points, spin-polarised): 61 min on 4 vCPUs (AMD EPYC)."]}}